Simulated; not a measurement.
{"material": "amorphous SiO₂/largely crystalline HfO₂ with an oxide layer of 75% Po and 25% Lu", "family": "dipole layers between amorphous silica and largely crystalline hafnia", "design": {"dopant": "Lu", "codopant": "Po", "share": 75}, "added_cations_1e14_per_cm2": {"Lu": 1.81, "Po": 5.44}, "method": "Learned potentials made this structure. NEP89 quenched the two films, and PET-MAD relaxed them, and then, with every mass set to 25 u, melted the middle of the stack at 5000 K, held it at 3200 K for 4.5 ps, cooled it to 1400 K in 9 ps and then to 100 K, and relaxed it. r²SCAN at 500 eV (PAW, Γ point, dipole correction) then relaxed it for up to 12 steps, towards 0.12 eV/Å. Atoms tagged 0 stayed where the potentials put them, and those tagged 2 moved as one body. The undoped stacks' and crystalline oxides' values were calculated beforehand in the DFT code, with the same PAW files. A threshold shift is the vacuum step of a blank, which is the same stack with a layer of HfO₂, less this stack's.", "check_against_measurements": "This method missed its check: for six elements, differences between mean shifts were 0.32 V off, where 0.25 was allowed and predicting no change gives 0.44. That supports a large change's direction, and not its size. The other quantities are unchecked. No measured shift was compared for Lu. No measured shift was compared for Po.", "limits": "There is no silicon channel, gate metal or fixed charge, and the layer was put at the interface by hand. The potentials have no explicit long-range electrostatics. PET-MAD's energies favour large dipoles more than r²SCAN's do, so it probably exaggerates differences between layers. The slab's free faces can set its gap. The melt's height is fixed by an assumed volume for each oxide, which the added thickness mostly repeats.", "note": "This is one small glass. Its step scatters from glass to glass by 0.6 to 1.2 V, depending on the layer, so only the mean of many is a prediction. A state's shares are as the DFT code divides it among the atoms, and another division would give other shares.", "zero_of_the_shifts": "The blank only adds HfO₂ to HfO₂, which should shift nothing, yet its vacuum step lies 0.26 ± 0.05 V from that of the stack with no layer, for an unknown cause. So the zero of these shifts is unsure by about that much, and those from the blank were mostly more negative than the measured ones.", "threshold_shift_of_all_cells_V": {"mean": -0.796, "standard_error": 0.071, "cells": 125, "mean_from_the_stack_with_no_layer": -0.527}, "r2SCAN": {"vacuum_step_hafnia_less_silica_eV": -0.384, "slab_gap_eV": 2.678, "highest_filled_state_shares": {"O": 0.94, "Si": 0.0, "Hf": 0.05, "Lu": 0.01, "Po": 0.0}, "lowest_empty_state_shares": {"O": 0.48, "Si": 0.02, "Hf": 0.01, "Lu": 0.0, "Po": 0.49}, "threshold_shift_V": -0.787, "largest_force_left_eV_per_angstrom": 0.305, "dopants": {"Lu": {"effective_coordination_number": 6.72, "oxygen_bond_angstrom": 2.267, "share_of_its_oxygens_on_Si": 0.21, "share_of_its_oxygens_on_Hf": 1.0}, "Po": {"effective_coordination_number": 3.2, "oxygen_bond_angstrom": 2.03, "share_of_its_oxygens_on_Si": 0.35, "share_of_its_oxygens_on_Hf": 0.41}}, "Si_O_Si_bridges": 42, "oxygens_on_one_Si": 13, "O_O_bonds": 0}, "structure_from_the_learned_potentials": {"cell_angstrom": [10.5, 10.5, 29.0], "elements": "O O O O O Si Si O O O O O O O Si O O Si O O O Si Si Si Si O O Si O O O Si O Si O O O O O O O Si O O O Si O Si O O Si Si O O Si O Si O O Si Si O O O Si O Si O O Si O Si Hf Hf Hf Hf Hf O O O O Hf O O Hf O Hf Hf Hf O O O O Hf O Hf O O O O O O O O O O O O O O O Hf Hf O Hf O Hf O O O Hf O Hf O O O O Hf O Hf O Hf Hf Hf O O O O O O O O O Hf O O O Lu Po O Po Po O Lu O O O O Po O O Po Po O O O O", "tags": "11101111001111100001111010001011000001101101100001000001001011000110000121212121212221212211122211122221221121121221221211112211111121221221221111111111111111111111111", "positions_angstrom": [[5.729, 4.83, 11.402], [2.342, 7.976, 10.318], [2.211, 4.663, 9.765], [6.349, 4.383, 5.512], [8.69, 8.547, 12.38], [2.249, 7.45, 11.843], [1.958, 4.387, 11.379], [2.52, 5.832, 11.968], [3.03, 7.819, 5.864], [0.044, 4.913, 8.242], [10.106, 0.419, 9.524], [8.12, 4.058, 11.655], [4.637, 7.42, 14.981], [9.999, 1.092, 15.108], [3.603, 8.591, 14.499], [4.617, 9.996, 6.033], [5.6, 1.878, 5.518], [1.66, 4.864, 8.299], [2.139, 3.711, 7.266], [0.624, 7.525, 12.171], [4.803, 7.382, 10.91], [6.634, 3.455, 11.258], [2.51, 9.171, 9.198], [7.954, 4.515, 5.776], [10.081, 8.622, 11.554], [3.749, 8.804, 8.213], [10.024, 2.492, 7.198], [2.183, 3.877, 5.646], [6.193, 2.248, 12.162], [4.959, 3.397, 7.592], [1.352, 1.852, 10.734], [9.528, 3.388, 11.211], [3.728, 3.622, 5.216], [8.817, 10.15, 5.912], [9.662, 0.844, 5.181], [1.021, 2.878, 5.05], [1.15, 9.013, 8.211], [6.204, 4.931, 18.115], [6.51, 6.317, 8.955], [2.187, 6.271, 7.704], [0.324, 4.295, 11.615], [2.974, 1.574, 10.842], [5.723, 0.973, 7.991], [6.86, 8.895, 9.138], [2.728, 0.068, 9.887], [6.803, 7.678, 8.063], [1.872, 5.429, 5.237], [10.202, 9.527, 8.695], [5.679, 7.827, 6.894], [3.602, 0.842, 12.138], [5.149, 3.364, 5.964], [10.038, 2.383, 5.57], [9.385, 9.998, 7.414], [8.171, 4.303, 7.392], [5.798, 0.552, 6.409], [4.017, 2.194, 9.714], [9.48, 3.697, 8.14], [8.848, 3.365, 5.03], [9.57, 1.87, 11.784], [4.233, 8.568, 6.699], [5.953, 3.501, 15.249], [9.323, 3.177, 9.623], [7.244, 10.468, 6.029], [8.555, 5.945, 5.26], [9.135, 7.288, 5.979], [2.966, 3.232, 11.749], [5.298, 2.321, 8.787], [8.223, 7.359, 7.338], [0.26, 7.228, 6.157], [1.817, 6.752, 6.192], [8.934, 8.699, 5.178], [0.102, 0.897, 10.972], [0.907, 1.284, 23.534], [4.936, 4.845, 19.794], [3.502, 3.034, 22.449], [10.446, 8.138, 19.818], [8.75, 6.534, 22.426], [9.729, 7.545, 15.112], [2.385, 4.783, 22.153], [6.8, 2.797, 16.502], [7.63, 4.785, 22.141], [2.618, 2.622, 18.513], [4.873, 3.038, 23.922], [7.315, 10.028, 23.959], [6.167, 1.282, 23.545], [8.967, 6.53, 20.321], [3.503, 6.536, 22.446], [5.268, 0.77, 13.11], [8.748, 10.034, 22.425], [2.059, 3.032, 23.97], [7.073, 4.198, 14.303], [3.681, 2.833, 20.306], [4.236, 7.3, 17.927], [6.167, 4.784, 23.542], [10.117, 3.034, 23.901], [0.911, 4.781, 23.536], [9.342, 10.12, 20.132], [9.311, 1.811, 18.03], [1.274, 6.126, 16.958], [4.912, 1.29, 21.964], [4.912, 8.284, 21.962], [7.316, 6.534, 23.957], [2.058, 6.534, 23.962], [6.428, 9.884, 20.173], [7.631, 8.283, 22.138], [10.159, 1.287, 21.944], [4.248, 1.45, 17.984], [5.994, 9.772, 11.9], [10.16, 8.288, 21.946], [8.877, 3.018, 20.305], [7.03, 0.416, 14.305], [6.169, 8.281, 23.541], [7.44, 3.156, 18.473], [7.315, 3.035, 23.959], [0.911, 8.285, 23.533], [3.65, 6.607, 20.336], [3.5, 10.037, 22.445], [4.871, 10.037, 23.917], [7.74, 10.137, 16.594], [2.056, 10.034, 23.966], [2.412, 6.638, 18.562], [4.382, 10.014, 14.68], [5.146, 1.121, 19.858], [9.875, 4.9, 14.877], [10.118, 6.535, 23.9], [4.871, 6.536, 23.922], [1.596, 8.44, 18.88], [5.094, 8.245, 19.801], [3.347, 4.664, 18.477], [5.29, 6.345, 16.487], [8.893, 4.658, 18.223], [10.081, 4.747, 19.873], [8.748, 3.035, 22.426], [10.38, 1.481, 19.799], [2.384, 1.286, 22.151], [10.16, 4.782, 21.948], [6.136, 3.119, 19.956], [2.386, 8.288, 22.152], [4.91, 4.789, 21.963], [3.915, 9.998, 20.287], [10.115, 10.04, 23.899], [7.631, 1.283, 22.147], [0.907, 6.235, 19.862], [7.8, 9.819, 18.652], [9.764, 8.456, 9.927], [3.105, 8.244, 12.954], [0.295, 10.056, 11.865], [5.744, 0.81, 16.372], [8.715, 10.0, 14.812], [0.919, 3.334, 19.578], [6.796, 8.198, 11.125], [4.752, 5.693, 9.863], [2.214, 8.422, 15.378], [7.718, 6.561, 18.525], [6.474, 8.355, 18.197], [6.174, 6.529, 20.086], [1.554, 0.979, 19.06], [1.476, 2.787, 16.745], [1.063, 6.669, 15.067], [7.295, 6.481, 16.133], [5.152, 2.174, 14.736], [10.057, 2.776, 16.284], [8.248, 5.955, 14.377], [6.485, 3.016, 9.673], [9.135, 8.252, 18.343], [6.765, 1.132, 18.446], [4.871, 4.601, 15.713]]}, "structure_after_r2SCAN": {"cell_angstrom": [10.5, 10.5, 29.0], "elements": "O O O O O Si Si O O O O O O O Si O O Si O O O Si Si Si Si O O Si O O O Si O Si O O O O O O O Si O O O Si O Si O O Si Si O O Si O Si O O Si Si O O O Si O Si O O Si O Si Hf Hf Hf Hf Hf O O O O Hf O O Hf O Hf Hf Hf O O O O Hf O Hf O O O O O O O O O O O O O O O Hf Hf O Hf O Hf O O O Hf O Hf O O O O Hf O Hf O Hf Hf Hf O O O O O O O O O Hf O O O Lu Po O Po Po O Lu O O O O Po O O Po Po O O O O", "tags": "11101111001111100001111010001011000001101101100001000001001011000110000121212121212221212211122211122221221121121221221211112211111121221221221111111111111111111111111", "positions_angstrom": [[5.744, 4.813, 11.433], [2.313, 7.922, 10.281], [2.202, 4.65, 9.763], [6.349, 4.383, 5.512], [8.622, 8.584, 12.282], [2.164, 7.395, 11.8], [1.922, 4.346, 11.367], [2.444, 5.789, 11.971], [3.03, 7.819, 5.864], [0.044, 4.913, 8.242], [10.082, 0.419, 9.513], [8.073, 3.945, 11.738], [4.539, 7.303, 14.968], [9.661, 0.472, 15.313], [3.399, 8.397, 14.479], [4.617, 9.996, 6.033], [5.6, 1.878, 5.518], [1.66, 4.864, 8.299], [2.139, 3.711, 7.266], [0.544, 7.488, 12.115], [4.771, 7.319, 10.897], [6.57, 3.385, 11.315], [2.503, 9.144, 9.196], [7.954, 4.515, 5.776], [10.038, 8.616, 11.511], [3.749, 8.804, 8.213], [10.024, 2.492, 7.198], [2.183, 3.877, 5.646], [6.055, 2.198, 12.208], [4.959, 3.397, 7.592], [1.331, 1.851, 10.671], [9.488, 3.344, 11.223], [3.728, 3.622, 5.216], [8.817, 10.15, 5.912], [9.662, 0.844, 5.181], [1.021, 2.878, 5.05], [1.15, 9.013, 8.211], [5.972, 3.998, 18.38], [6.483, 6.313, 8.94], [2.187, 6.271, 7.704], [0.288, 4.249, 11.621], [2.948, 1.556, 10.836], [5.723, 0.973, 7.991], [6.862, 8.892, 9.138], [2.71, 0.037, 9.89], [6.803, 7.678, 8.063], [1.872, 5.429, 5.237], [10.202, 9.527, 8.695], [5.679, 7.827, 6.894], [3.49, 0.802, 12.15], [5.149, 3.364, 5.964], [10.038, 2.383, 5.57], [9.385, 9.998, 7.414], [8.171, 4.303, 7.392], [5.798, 0.552, 6.409], [3.978, 2.172, 9.691], [9.48, 3.697, 8.14], [8.848, 3.365, 5.03], [9.564, 1.822, 11.77], [4.233, 8.568, 6.699], [5.799, 3.153, 15.457], [9.276, 3.2, 9.629], [7.244, 10.468, 6.029], [8.555, 5.945, 5.26], [9.135, 7.288, 5.979], [2.946, 3.206, 11.739], [5.275, 2.309, 8.788], [8.223, 7.359, 7.338], [0.26, 7.228, 6.157], [1.817, 6.752, 6.192], [8.934, 8.699, 5.178], [0.106, 0.874, 10.956], [0.504, 0.415, 23.592], [4.576, 3.985, 19.874], [3.098, 2.165, 22.507], [10.034, 7.288, 19.87], [8.347, 5.665, 22.484], [9.602, 7.149, 15.058], [1.982, 3.914, 22.212], [6.543, 2.214, 16.617], [7.227, 3.916, 22.199], [2.194, 1.829, 18.582], [4.469, 2.169, 23.98], [6.911, 9.159, 24.017], [5.763, 0.413, 23.603], [8.586, 5.643, 20.383], [3.099, 5.667, 22.504], [5.138, 0.709, 13.163], [8.345, 9.165, 22.483], [1.656, 2.163, 24.028], [7.026, 3.664, 14.512], [3.272, 1.956, 20.352], [3.779, 6.704, 17.961], [5.764, 3.915, 23.6], [9.714, 2.165, 23.959], [0.508, 3.912, 23.594], [8.925, 9.283, 20.121], [8.944, 1.051, 18.065], [1.165, 5.614, 16.79], [4.508, 0.421, 22.022], [4.509, 7.415, 22.02], [6.912, 5.665, 24.015], [1.654, 5.665, 24.021], [6.044, 8.996, 20.111], [7.228, 7.414, 22.196], [9.756, 0.418, 22.002], [3.864, 0.736, 18.012], [5.898, 9.805, 11.817], [9.756, 7.419, 22.004], [8.475, 2.171, 20.361], [6.801, 0.169, 14.365], [5.765, 7.412, 23.599], [7.091, 2.292, 18.683], [6.912, 2.166, 24.017], [0.508, 7.416, 23.592], [3.259, 5.77, 20.369], [3.097, 9.168, 22.503], [4.468, 9.168, 23.975], [7.252, 9.404, 16.569], [1.653, 9.166, 24.024], [2.056, 5.826, 18.59], [4.121, 9.839, 14.706], [4.731, 0.302, 19.908], [9.73, 4.455, 14.966], [9.715, 5.666, 23.958], [4.468, 5.667, 23.98], [1.202, 7.616, 19.008], [4.669, 7.417, 19.867], [2.977, 3.863, 18.566], [5.108, 6.283, 16.512], [8.651, 3.788, 18.23], [9.74, 3.876, 19.962], [8.345, 2.166, 22.484], [9.999, 0.612, 19.828], [1.98, 0.417, 22.209], [9.756, 3.913, 22.006], [5.733, 2.203, 20.134], [1.983, 7.419, 22.211], [4.506, 3.92, 22.021], [3.523, 9.166, 20.343], [9.712, 9.171, 23.957], [7.227, 0.414, 22.206], [0.495, 5.367, 19.775], [7.397, 8.971, 18.613], [9.735, 8.447, 9.886], [3.046, 8.172, 12.89], [0.314, 10.017, 11.812], [5.37, 0.352, 16.398], [8.342, 9.521, 14.873], [0.562, 2.443, 19.782], [6.725, 8.236, 11.11], [4.789, 5.645, 9.89], [2.011, 8.029, 15.266], [7.366, 5.665, 18.616], [6.079, 7.45, 18.092], [5.774, 5.744, 20.131], [1.13, 0.154, 18.982], [0.985, 2.274, 16.918], [0.882, 6.256, 14.971], [7.168, 5.959, 16.249], [4.875, 1.956, 14.823], [9.596, 2.232, 16.438], [8.078, 5.448, 14.508], [6.446, 2.973, 9.718], [8.732, 7.403, 18.38], [6.367, 0.334, 18.484], [4.876, 4.418, 15.864]]}, "run_times": ["melt and quench of 2 cells with the learned potential PET-MAD, 64 runs (167 atoms): 2,198 to 5,566 s each on 4 vCPUs (AMD EPYC, Intel Xeon).", "r²SCAN relaxation, 126 runs (167 atoms): 464 to 2,508 s each on 16 vCPUs (AMD EPYC, Intel Xeon).", "HSE06 single point, 4 runs (167 atoms): 649 to 1,400 s each on 16 vCPUs (AMD EPYC, Intel Xeon)."]}